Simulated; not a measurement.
{"formula": "ScTiCuZn", "space_group": "F-43m", "property": "plasma frequency and Fermi velocity", "method": {"name": "r²SCAN", "program": "The DFT code and BoltzTraP2 26.3.1", "known_error": "In our tests on 28 metals, its plasma frequencies missed the measured ones by 13% in the median and were mostly too high, most of all in the magnets Fe and FeSn, at 1.7 and 2.6 times the measured."}, "notes": ["BoltzTraP2 interpolated the bands from 120 irreducible k-points. The sums over the Fermi surface are at 300 K, without spin–orbit coupling. The plasma frequency is Drude's, unscreened. All electrons are taken to have one mean free path λ, which isn't calculated. Correlations that make electrons heavier are left out.", "These are the figures of the magnetic order that is given, and can change much with that order.", "The remaining notes are on the crystal's structure and ground state.", "r²SCAN can give a metal moments that are too large, or that the real one lacks, and can choose the wrong order."], "structure": {"cell": {"a": 6.391}, "sites": [["Sc", "4a", 0, 0, 0], ["Ti", "4b", 0.5, 0.5, 0.5], ["Cu", "4c", 0.25, 0.25, 0.25], ["Zn", "4d", 0.75, 0.75, 0.75]], "relaxed_in": "r²SCAN", "starting_structure": "a calculated one from the Open Quantum Materials Database"}, "values": {"plasma_frequency_eV": 4.38, "rms_fermi_velocity_1e5_m_per_s": 4.73, "resistivity_times_mean_free_path_1e-16_ohm_m2": 12.7, "spin_polarisation_of_current_percent": -42}, "ground_state": {"method": "r²SCAN", "program": "dft", "energy_above_hull_meV_per_atom": 76, "magnetic_order": "ferromagnetic"}, "notes_on_the_results": {"notes": ["The mean plasma frequency is 2.36 eV for the majority spin and 3.69 eV for the minority spin, which add in squares. In these sums the two spins have 0.26 and 0.28 states per eV and atom, with root-mean-square velocities of 3.69 and 5.50 × 10⁵ m/s. With one relaxation time, the current's spin polarisation is 42%, in favour of the minority spin."]}, "run_times": {"this_property": ["r²SCAN single point with band energies, 2 runs (4 atoms, 16×16×16 k-mesh, spin-polarised): 37 s (bands at 47 k-points) and 43 s (bands at 120 k-points) on 4 vCPUs (Intel Xeon).", "r²SCAN single point with band energies (4 atoms, 16×16×16 k-mesh, bands at 320 k-points, spin-polarised): 12 s on 16 vCPUs (AMD EPYC).", "BoltzTraP2, band interpolation and Boltzmann transport, 2 runs (4 atoms): 11 s (7 bands, 47 irreducible k-points) and 13 s (8 bands, 120 irreducible k-points) on 4 vCPUs (AMD EPYC).", "Together these used 10 vCPU-minutes."]}}